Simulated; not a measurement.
{"step": "cyclo[C(C(CH)(CH3))CHCHC(CH3)CHCH]* → cyclo[C(C(C)(CH3))CHCHC(CH3)CHCH]* + H*", "face": "Ru(0001)", "about": "Part of a network of reactions for the thermal atomic layer deposition of Ru on itself. The slab was cut from the crystal at rev-vdW-DF2's lattice (a = 2.711, c = 4.276 Å), and is 6.4 Å thick, with its lowest 50% of atoms held. In rev-vdW-DF2's tests of this slab with Cl, CO and an adatom, a finer k-mesh than the energies' moved an energy of adsorption by up to 0.01 eV (0.5%), a wider cell (where the site was the same) by 0.01 eV (0.6%), and more held layers by 0.07 eV (3.3%), where the percentages are of those energies' mean size.", "method": "Plane-wave PAW DFT in our DFT code. rev-vdW-DF2 made the structures and vibrations, from starts that learned potentials proposed, and r²SCAN+rVV10, optB88-vdW and RPBE are single points on those structures. optB88-vdW is close kin to rev-vdW-DF2, so their agreement shows little, and RPBE has no dispersion, so it binds large fragments too weakly. A star marks what is adsorbed. Each fragment is alone in its cell on a clean face, where a film that grows is crowded and rough. Energies are electronic, with no zero-point energy unless they say so. The slab is Ru100, with its lowest 50 atoms held, in a cell of 1.59 nm² by 25 Å, with a dipole correction. Its k-mesh is 2×2 shifted for structures and 3×3 shifted for energies, which are extrapolated from a Gaussian smearing of 0.2 eV. Each energy had a search for lower electronic states. rev-vdW-DF2's also tested for a magnet, and the other methods have spin only where it found one. Wavenumbers are with the slab held still, so by the reduced mass the stretch of a bond to one of its atoms is too low, by up to about half where that atom is much the lighter. Reactants and products are each at their lowest found, and apart, from runs that aren't among those timed here. Atoms count as bonded within 1.22 times the sum of their covalent radii plus 0.1 Å, and hollows of different stacking aren't told apart.", "search": "The learned potential PET-MAD began 18 scans and 40 guesses with the bonds half made, and refined the lowest, which it also tried at 24 other places. Another learned potential climbed from 32 copies of the lowest tops. DFT tried 2 of the lowest paths, and a lower one may exist. Moves between sites and conformers are taken to be faster than the step. One calculator jumped between all these structures, which is the likely cause of any warning on its trajectory's energy.", "known_errors": ["Against 15 barriers of small molecules on Ru, Rh, Ir and NiAl, derived from measurements (three are those of functionals that match molecular beams, one of them RPBE), the mean absolute error was 0.41 eV (46% of the mean size) in rev-vdW-DF2, 0.50 (55%) in r²SCAN+rVV10, 0.35 (39%) in optB88-vdW and 0.16 (18%) in RPBE. On average rev-vdW-DF2 put the 7 from the gas 0.56 eV (77%) too low, the 5 splittings on the surface 0.29 eV (31%) too low and the 3 recombinations 0.28 eV (22%) too high. In rev-vdW-DF2, 29 differences between them of over 0.2 eV (0.87 on average) were 58% off, and 86% had the right sign. So rev-vdW-DF2 missed our pass mark (0.2 eV and 25%, with differences under 50% off and 85% right in sign). RPBE met it. Trends between faces are barely tested. No measured case had a halogen, a precursor or a large ligand, or was on Mo or a silicide.", "A random 162 steps were searched again on PET-MAD alone, about three times as hard and from another seed. In rev-vdW-DF2 its top was over 0.1 eV lower (about 14% of a typical barrier) in 24, and that much higher in 11. Only 10 of the lower ones were converged saddles that lead to the products, and those were at most 0.5 eV lower.", "As a test of the program alone, VASP made r²SCAN+rVV10 single points on the same structures for 1099 steps of smaller fragments without spin. Its barriers differed from our DFT code's by a mean 0.004 eV (0.6% of their mean size), and by at most 0.03."], "outcome": "The top is a saddle that was converged on DFT's forces, with a negative curvature along its mode. DFT relaxations from its two sides gave the structures before and after it. Those could stop at 0.05 eV/Å, so either may be a shelf and no true minimum.", "top_above_the_reactants_eV": {"rev-vdW-DF2": 0.36, "r²SCAN+rVV10": 0.36, "optB88-vdW": 0.4, "RPBE": 0.37, "range": "0.04 eV, 11% of their mean size (0.04 eV without RPBE)"}, "reaction_energy_eV": {"rev-vdW-DF2": -0.23, "r²SCAN+rVV10": -0.27, "optB88-vdW": -0.19, "RPBE": -0.23, "range": "0.08 eV, 35% of their mean size (0.08 eV without RPBE)", "signs": "agree"}, "rates": {"about": "By transition-state theory, at kT/h over the highest in free energy of the top and the two sides, with no tunnelling, diffusion or count of equivalent paths. Where two fragments meet, a constant is per site, and is to be multiplied by both coverages. The adsorbate's atoms vibrate harmonically on a rigid slab, with imaginary modes and those under 50 cm⁻¹ raised to that, which understates the entropy of what is loosely bound.", "°C": [200, 300, 400], "forward": {"rev-vdW-DF2_zero_point_change_to_the_top_eV": -0.11, "rev-vdW-DF2_prefactor_over_the_top_at_300_°C_per_s": "1.1e+13", "log10_rate_constant_per_s": {"rev-vdW-DF2": [10.3, 10.9, 11.2], "r²SCAN+rVV10": [10.3, 10.9, 11.2], "optB88-vdW": [9.9, 10.5, 10.9], "RPBE": [10.2, 10.8, 11.1], "range": [0.4, 0.4, 0.3], "range_without_RPBE": [0.4, 0.4, 0.3]}}, "backward": {"rev-vdW-DF2_zero_point_change_to_the_top_eV": -0.01, "rev-vdW-DF2_prefactor_over_the_top_at_300_°C_per_s": "1.2e+13", "log10_rate_constant_per_s": {"rev-vdW-DF2": [6.9, 8.0, 8.8], "r²SCAN+rVV10": [6.5, 7.7, 8.6], "optB88-vdW": [6.9, 8.0, 8.8], "RPBE": [6.8, 7.9, 8.7], "range": [0.4, 0.3, 0.2], "range_without_RPBE": [0.4, 0.3, 0.2]}}}, "in_rev-vdW-DF2": {"apart": {"cyclo[C(C(CH)(CH3))CHCHC(CH3)CHCH]*": "C to 3 Ru; C to 1 Ru (×5)", "cyclo[C(C(C)(CH3))CHCHC(CH3)CHCH]*": "C to 3 Ru; C to 1 Ru (×7)", "H*": "H to 3 Ru"}, "along_the_path": {"before": {"eV_against_the_top_on_the_structures_mesh": -0.26, "parting_C1–H2_Å": 1.16, "bonded": "C to 3 Ru; H to 1 Ru; C to 1 Ru (×6)"}, "top": {"eV_against_the_top_on_the_structures_mesh": 0.0, "parting_C1–H2_Å": 1.58, "bonded": "C to 3 Ru; H to 1 Ru; C to 1 Ru (×7)"}, "after": {"eV_against_the_top_on_the_structures_mesh": -0.58, "parting_C1–H2_Å": 3.15, "bonded": "C to 3 Ru; H to 3 Ru; C to 1 Ru (×7)"}}, "at_the_top": {"bonds_to_the_slab_Å": {"C1–Ru(s)": [2.03, 2.06, 2.09], "H2–Ru(s)": [1.68], "C3–Ru(s)": [2.18], "C8–Ru(s)": [2.49], "C9–Ru(s)": [2.14], "C11–Ru(s)": [2.42], "C13–Ru(s)": [2.2], "C18–Ru(s)": [2.36], "C20–Ru(s)": [2.2]}, "own_bonds_Å": {"C1–C3": 1.45, "C3–C4": 1.51, "C3–C8": 1.47, "C8–C9": 1.45, "C9–C11": 1.44, "C11–C13": 1.45, "C13–C14": 1.51, "C13–C18": 1.46, "C8–C20": 1.47, "C18–C20": 1.43}, "bader_charge_e": -0.8, "bader_charges_e": {"C1": -0.45, "C3": -0.07, "C4": 0.03, "C8": -0.06, "C9": -0.11, "C11": -0.12, "C13": -0.07, "C14": 0.03, "C18": -0.1, "C20": -0.11}, "work_function_eV": {"clean": 5.29, "with_it": 4.42}, "d_band_centre_of_the_bonded_atoms_when_clean_eV": -1.46, "largest_move_of_a_slab_atom_Å": 0.11, "wavenumbers_cm-1": "813i 63 100 128 159 188 198 243 249 259 284 324 353 390 454 473 490 499 525 549 572 596 638 700 743 763 791 856 878 919 938 955 996 1001 1016 1053 1111 1122 1210 1242 1250 1282 1327 1349 1353 1361 1384 1413 1414 1424 1427 1432 1806 2895 2914 2960 2961 2980 2988 3008 3025 3056 3078", "structure_Å": "C1 0.00 0.00 1.34; H2 1.28 -0.84 1.77; C3 0.01 1.20 2.16; C4 1.14 1.52 3.11; H5 1.36 2.60 3.14; H6 2.06 1.00 2.81; H7 0.87 1.21 4.13; C8 -1.20 2.04 2.12; C9 -2.52 1.46 2.15; H10 -2.63 0.43 2.51; C11 -3.69 2.30 2.11; H12 -4.64 1.83 2.39; C13 -3.63 3.75 2.19; C14 -4.67 4.45 3.03; H15 -4.45 4.31 4.11; H16 -4.69 5.53 2.83; H17 -5.68 4.05 2.83; C18 -2.28 4.31 2.20; H19 -2.18 5.35 2.54; C20 -1.10 3.50 2.23; H21 -0.18 3.94 2.60; Ru(s) -1.36 -0.81 0.08; Ru(s) 0.08 1.62 0.03; Ru(s) 1.44 -0.78 0.10; Ru(s) -2.70 1.56 0.02; Ru(s) -4.02 3.94 0.04; Ru(s) -1.27 4.00 0.09"}}, "notes": ["Whatever has over nine atoms other than H is in a wider cell than the rest. Each energy is taken against its own cell's clean slab."], "run_times": ["a search for a fragment's poses with the learned potential PET-MAD (121 atoms): 798 s on 16 vCPUs (AMD EPYC).", "a search for a step's saddles with the learned potential PET-MAD (121 atoms): 549 s on 16 vCPUs (AMD EPYC).", "rev-vdW-DF2 search for a saddle and its ends in our DFT code, with the learned potential PET-MAD choosing the steps (121 atoms): 1,568 s on 16 vCPUs (AMD EPYC).", "rev-vdW-DF2 relaxation of a slab in our DFT code (100 atoms): 82 s on 16 vCPUs (AMD EPYC).", "rev-vdW-DF2 single point on a slab in our DFT code, with a search for lower electronic states, 3 runs (100 to 121 atoms): 47 to 930 s each on 16 vCPUs (AMD EPYC).", "r²SCAN+rVV10 single point on a slab in our DFT code, with a search for lower electronic states, 2 runs (100 to 121 atoms): 266 to 533 s each on 16 vCPUs (AMD EPYC).", "optB88-vdW single point on a slab in our DFT code, with a search for lower electronic states, 2 runs (100 to 121 atoms): 78 to 148 s each on 16 vCPUs (AMD EPYC).", "RPBE single point on a slab in our DFT code, with a search for lower electronic states, 2 runs (100 to 121 atoms): 54 to 116 s each on 16 vCPUs (AMD EPYC).", "searches for saddles and their ends with a learned potential, and not DFT (121 atoms): 15 s on one shared H100.", "rev-vdW-DF2 force constants of an adsorbate by finite differences in our DFT code, 4 runs (121 atoms): 1,033 to 1,515 s each on 16 vCPUs (AMD EPYC)."]}